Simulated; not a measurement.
{"formula": "NiCO3", "space_group": "R-3c", "property": "relaxed structure and ground state", "method": {"name": "optB88-vdW", "program": "VASP 6.6.1", "in_general": "The crystal is relaxed with density functional theory in VASP, a plane-wave PAW code, using optB88-vdW, a nonlocal van der Waals functional, with spin. DFT starts from a learned potential's guess (PET-MAD or PET-OMat) where that lies near the starting structure, and from the starting structure too where the guess goes far. A few collinear magnetic orders are tried wherever a moment survives, and the relaxation keeps the starting symmetry unless such an order lowers it. All this is at 0 K, for perfectly ordered crystals, without zero-point energy, spin–orbit coupling or a Hubbard U. VASP gives the energies, forces and stresses, and our own optimiser moves the atoms and the cell, with the stress corrected for the finite cutoff.", "caveats": ["This functional's exchange is a GGA's, which makes a magnetic insulator's gap far too narrow, or closes it. In our test rev-vdW-DF2 gave NiCl₂ 1.0 eV, where HSE06 gave 4.2."]}, "notes": ["This functional's exchange is a GGA's, which makes a magnetic insulator's gap far too narrow, or closes it. In our test rev-vdW-DF2 gave NiCl₂ 1.0 eV, where HSE06 gave 4.2."], "structure": {"cell": {"a": 4.622, "c": 14.655}, "sites": [["Ni", "6b", 0, 0, 0], ["C", "6a", 0, 0, 0.25], ["O", "18e", 0.28, 0, 0.25]], "relaxed_in": "optB88-vdW", "starting_structure": "a measured one from the Crystallography Open Database", "before_relaxation": {"space_group": "R-3c", "cell": {"a": 4.612, "c": 14.735}, "sites": [["Ni", "6b", 0, 0, 0], ["C", "6a", 0, 0, 0.25], ["O", "18e", 0.2799, 0, 0.25]]}}, "values": {"volume_Å3_per_atom": 9.04, "density_g_per_cm3": 4.36, "formation_energy_eV_per_atom": -1.274, "band_gap_eV": 1.65, "least_direct_gap_eV": 1.7, "magnetic_order": "antiferromagnetic", "net_spin_moment_μB_per_formula_unit": 0.0, "largest_atomic_spin_moment_μB": 1.54}, "measured": ["Measured at an unlisted temperature: a = 4.612 Å and c = 14.735 Å (Pertlik, Acta Crystallographica C, 1986; COD 9007712). The relaxed volume is 0.1% smaller. In the measured cell, the relaxed fractional coordinates put every atom within 0.01 Å of its measured place."], "notes_on_the_results": {"notes": ["Relaxed NiCO₃: space group R-3c, 10 atoms in the primitive cell, 9.04 Å³ per atom, 4.36 g/cm³", "Neighbours: Ni has 6 O at 2.08 Å [NiO₆ octahedron]. C has 3 O at 1.29 Å. O has 1 C at 1.29 Å and 2 Ni at 2.08 Å. The shortest Ni–Ni distance is 3.62 Å.", "Formation energy: −1.274 eV per atom, from ferromagnetic fcc Ni (space group Fm-3m), graphite (space group P6_3/mmc) and O₂ molecules.", "Magnetism: antiferromagnetic, with no net moment. Spins are opposed in all of the Ni–Ni pairs at 3.62 Å and in none at 4.62 Å. The spins form alternating (001) layers, 2.4 Å apart. The moments within atomic spheres, whose radii are about 0.4 of each atom's shortest bond and so grow with it, are Ni ±1.54 μB.", "This is the lowest state found from seven collinear starts. On the structure relaxed from parallel spins, rougher runs with fewer k-points give the states these energies in meV per Ni, by the share of Ni–Ni pairs that are opposed: this order (all at 3.62 Å and none at 4.62 Å), −32; 2/3 at 3.62 Å and 2/3 at 4.62 Å, −19.5; half at 3.62 Å and none at 4.62 Å, −15.5; half at 3.62 Å and 2/3 at 4.62 Å, −12.5; parallel, 0. With the full k-points, and relaxed only where that promised a gain, this state lies 31 meV per Ni below parallel spins. This order promised next to none, so its structure is the one to which the parallel start relaxed. The list leaves out further states, from −6.3 up.", "Band gap (optB88-vdW): 1.65 eV, indirect, from a point near k = (0.23, 0.14, 0.97) to a point near k = (0.07, 0.33, 0.33). The least direct gap is 1.70 eV, at a point near k = (0.26, 0.15, 0.72). Here k is in the reciprocal axes of the conventional cell."]}, "run_times": {"this_calculation": ["VASP, optB88-vdW single point, 6 runs (10 atoms): from 18 s (4×4×4 k-mesh, light settings) to 88 s (245 k-points, spin-polarised) on 16 vCPUs (AMD EPYC), summing to 5.1 min.", "VASP, optB88-vdW single point, 4 runs (20 atoms, 32 k-points, spin-polarised, light settings): 75 to 97 s each on 32 vCPUs, summing to 5.5 min.", "The learned potential PET-OMat, finite-difference Hessian to precondition DFT's relaxation (10 atoms): 12 s on 4 vCPUs (AMD EPYC).", "VASP, optB88-vdW relaxation (10 atoms, 100 k-points, spin-polarised, 3 steps): 1.8 min on 16 vCPUs (AMD EPYC).", "VASP, optB88-vdW single point with band energies (10 atoms, 245 k-points, bands at 410 k-points, spin-polarised): 4.7 min on 16 vCPUs (Intel Xeon).", "Together these used 6.1 vCPU-hours."]}}